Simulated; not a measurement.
{"formula": "Ti4NbN5", "space_group": "C2/m", "property": "band gap", "method": {"name": "HSE06, without phonons or spin–orbit coupling", "program": "dft", "known_error": "In our tests HSE06 closed several narrow gaps, of up to 0.3 eV, and an optical one of 0.75 eV. A zero can also be false where the real crystal has a lower symmetry."}, "notes": ["The calculation keeps the crystal's symmetry, so it could miss a gap that needs orbitals or charges to order, or atoms to pair."], "values": {"band_gap_eV": 0.0}, "structure": {"cell": {"a": 10.027, "b": 3.013, "c": 7.416, "beta": 119.63}, "sites": [["Ti", "4i", 0.2017, 0, 0.7991], ["Ti", "4i", 0.3998, 0, 0.5993], ["Nb", "2a", 0, 0, 0], ["N", "2c", 0, 0, 0.5], ["N", "4i", 0.2037, 0, 0.3063], ["N", "4i", 0.3955, 0, 0.1059]], "relaxed_in": "r²SCAN", "starting_structure": "a calculated one from the Alexandria database"}, "ground_state": {"method": "r²SCAN", "program": "dft", "energy_above_hull_meV_per_atom": 42, "band_gap_eV": 0.0, "magnetic_order": "none"}, "run_times": {"this_property": ["HSE06 single point with band energies (10 atoms, 144 k-points, bands at 11 k-points): 17 s on 16 vCPUs (AMD EPYC).", "HSE06 single point (10 atoms, 144 k-points): 11 s on 16 vCPUs (AMD EPYC).", "Together these used 7.5 vCPU-minutes."]}}